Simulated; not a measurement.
{"formula": "MgRuAl", "space_group": "I4mm", "property": "optical response and colour of a metal", "method": {"name": "r²SCAN", "program": "dft", "known_error": "In our tests on 21 metals, its reflectance near 633 nm missed the measured one by 4 percentage points in the median, but by 19 to 28 in copper, TiN and AuAl₂, and in an earlier test by 38 in VN."}, "notes": ["The spectrum is that of independent particles, without local fields or spin–orbit coupling. The free electrons' damping isn't calculated, but taken as 0.1 eV. The transitions between bands are smeared by 0.1 eV, and their lifetimes, which would smooth peaks and dips, are left out.", "A reflectance is a flat surface's at normal incidence, and the colour is that of its mirror reflection in daylight. They and ε are means over polarisations. The film is free-standing and has that mean ε, and the sunlight is AM1.5G. The sphere is far smaller than the wavelength, and a value for a range is a mean over photon energy. The dip is the lowest clear local minimum from 390 to 750 nm, and its place is only rough.", "The lowest plasmon is taken as the first energy at which ε₁ rises through zero with an ε₂ under 2, or under 5 if that zero is sharp. The strongest peak of energy loss can lie far higher. Over 8 eV ε₁ often grazes zero, so the plasmon can be many eV wide, and another zero could have counted. Its energy hasn't been tested against measurement."], "structure": {"cell": {"a": 3.167, "c": 9.21}, "sites": [["Mg", "2a", 0, 0, 0], ["Ru", "2a", 0, 0, 0.3253], ["Al", "2a", 0, 0, 0.7044]], "relaxed_in": "r²SCAN", "starting_structure": "a calculated one from the Alexandria database"}, "values": {"unscreened_plasma_energy_of_free_electrons_eV": 4.46, "least_unscreened_plasma_energy_over_polarisations_eV": 4.22, "polarisation_of_plasmon_and_onset": "along c", "lowest_plasmon_eV": 17.37, "interband_onset_eV": 0.46, "reflectance_percent": {"450 nm": 47, "550 nm": 41, "633 nm": 42, "650 nm": 43}, "permittivity_at_633_nm": {"ε1": 3.3, "ε2": 13}, "dip_in_reflectance": {"wavelength_nm": 580, "reflectance_percent": 41}, "interband_ε2": {"0.5 eV": 1.4, "0.75 eV": 11, "1 eV": 15, "1.25 eV": 14, "1.5 eV": 18, "2 eV": 12, "3 eV": 11, "5 eV": 12}, "colour_CIELAB": {"L*": 71, "a*": 1, "b*": -4, "C*": 5}, "sunlight_absorbed_by_an_opaque_piece_percent": 52, "daylight_through_a_10_nm_film_percent": 33, "width_of_hyperbolic_range_eV": 0.0, "absorption_of_a_small_sphere_in_water_um2_per_um3": {"400 to 700 nm": 16, "700 to 1350 nm": 6.4}, "mean_interband_ε2_from_800_to_2500_nm": 13}, "ground_state": {"method": "r²SCAN", "program": "dft", "energy_above_hull_meV_per_atom": 106, "magnetic_order": "none"}, "notes_on_the_results": {"notes": ["The free electrons' plasma energy is 4.46 eV (4.2 across c and 4.9 along c). The plasmon is given for light polarised along c, where the crystal conducts best. That polarisation's ε₁ first rises through zero at 1.35 eV, but with an ε₂ of 15 that is too damped to count as a plasmon. The lowest zero that is sharp, or has little loss, is the plasmon at 17.37 eV.", "Up to 8 eV, the mean ε₂ of the transitions between bands has local peaks of 21 at 1.6 eV, 17 at 2.6 eV and 15 at 4.8 eV. For light polarised along c, the ε₂ of the transitions between bands first reaches 1 at 0.46 eV. A clear window, in which it stays under 1 just above the plasmon, is looked for only where the plasmon lies under 5 eV.", "At 633 nm, depending on the polarisation, it reflects 41% across c and 45% along c, a contrast of 4 points.", "Between 0.5 and 5 eV, a small sphere of it in water absorbs with its most prominent peak at 3.40 eV, where its cross-section for each volume is 29 μm² per μm³ and ε is 2.4 + 8.0i for the polarisation that absorbs most. By 5 eV that cross-section has risen further, to 46. The sphere's plasmon needs ε₁ near −3.5 and a small ε₂.", "From 4.17 eV to 4.87 eV, ε₁ is negative for one polarisation and positive for another, and that is the widest of several such stretches. But to count as hyperbolic it has to be larger in size than ε₂ in both, and no such range is 0.05 eV wide. Within that stretch it comes nearest at 4.44 eV, where ε is 6.2 + 13i across c and −1.5 + 11i along c."]}, "run_times": {"this_property": ["r²SCAN single point with independent-particle optics (3 atoms, 1,200 k-points, 300-point k-mesh for the optics, 35 bands, k·p interpolation between the k-points): 34 s on 4 vCPUs (Intel Xeon)."]}}